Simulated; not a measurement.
{"series": "Guests making the same hops into vacancies of amorphous Pd₈₀Si₂₀, in which only the guest changes", "guest": "Rh", "host": "amorphous Pd₈₀Si₂₀", "what": "One Rh atom on a site of Pd, hopping into a vacancy of that site's element beside it. A real glass needn't diffuse by vacancies, which can close up, above all when it's warm.", "method": "Plane-wave PAW DFT in our DFT code, in neutral cells at the host's own lattice, with a Gaussian smearing of 0.1 eV and no vibrational terms. r²SCAN relaxed the atoms to about 0.025 eV/Å, and ran climbing-image elastic bands to 0.06, at the one k-point (¼, ¼, ¼) and without the program's default test that a top has only one unstable direction. Its energies are single points with a search for lower electronic states, on a shifted 2×2×2 mesh, with a smooth cutoff centred on 510 eV, and are extrapolated to no smearing. PBEsol and RPBE have the same structures, scaled to the host's volume in that functional, with no relaxation or search of their own, so a very low barrier can come out negative. They start from r²SCAN's state, or for a foreign guest from V to Ni afresh, with a moment on it.", "search": "The learned potential PET-MAD-S 1.6 tried 24 random vacancies, each with up to three of its nearest like atoms. 17 stayed open at both ends of a hop with a barrier, and each took its easiest such hop. r²SCAN ran 12 of them for the host's own atom, and these are among those that it confirmed. So they aren't a fair sample of all its sites, and probably favour that atom over a guest. A guest starts from that atom's band. The potential also relaxed three bowed paths for it, and r²SCAN ran the lowest that went another way, if that was about as low. Other neighbours' hops, and the vacancy's way back round the guest, weren't tried.", "definitions": "The substitution energy is that of exchanging a host atom for the guest, with both elements as reservoirs. It and the binding count from any lower state to which the host relaxed once its atom was put back (host_settled_by_eV). A vacancy's formation energy is against its own element too. The binding is positive where the guest makes the vacancy cheaper to form. The barrier is the path's top over its start. The activation over the host's own atom is the guest's barrier, less that atom's on the same hop and less the binding. An element's reference is its crystal, relaxed in each functional: face-centred cubic Rh; face-centred cubic Pd (μB an atom: 0.4 in r²SCAN, 0.2 in PBEsol, 0.4 in RPBE, though the real metal is no magnet). A rate is (kT/h) exp(−barrier/kT), with that prefactor assumed, for a guest that is already at the start. It ignores the hop back, and so is no rate of diffusion. Neighbours lie within 0.45 Å of the sum of the two covalent radii. Charges and volumes are Bader's, and are null where the program warned of unstable basins at or beside the guest, and for Be, whose charges proved erratic. Moments are Hirshfeld's, and in a host that is otherwise no magnet a small one on the cell alone may be an artefact. atoms_near lists those within 3.6 Å of the guest, by their x, y and z from it in Å. band is at the one k-point, and gives each image's distance of the guest from its start in Å, and its energy in eV. Of the other bands, an unfinished one was usually stopped as too high, so its top is no saddle, and one to no well ends under 0.05 eV below its top. band's_warnings are the program's own codes. estimated_change_at_a_relaxed_volume_eV comes from the pressures and the bulk modulus, and isn't included in any value.", "lab_check": "This missed its check. In 16 cases in Pd–Cu–Si and Fe–Ni–B glasses, changes between guests in the main method's mean activation over the host's own atom were set against those in measured activation energies of diffusion (as tabulated by Faupel et al., Rev. Mod. Phys., 2003). They were off by a mean of 0.92 eV, or 105% of their measured size, and 20 of the 45 over 0.3 eV had the right sign. No barrier, binding, substitution energy or vacancy's energy was checked by itself.", "known_errors": "Sites differ, and one guest's barriers in one host scatter by a median 60% of their mean. A missed path leaves a barrier too high. Twice as many bowed paths from another seed moved 48 barriers by a mean of 0.000 eV (0.0% of their mean size). Going from the one k-point to the mesh moved 1309 barriers of voids and vacancies by a mean of 0.05 eV (5% of their mean size), and a 3×3×3 mesh then moved 16 voids' barriers by a mean of 0.02 eV (1% of their mean size). VASP's r²SCAN, on the same structures, differed from 23 barriers by a mean of 0.005 eV (0.5% of their mean size). The test of a top's order left 13 voids' barriers unchanged, 12 of them in metallic glasses. Three more, in trial cells of nitrides, gave no comparison, as the repeat found a lower start. No larger cell was tried.", "the_host": {"cells": "3 periodic cells with no surface, chosen from four or five for a low energy and no strong Bragg peak, though so small a cell can be partly ordered or demixed. Learned potentials quenched them from the melt (NEP89, under 1 GPa, at about 2 and 8 K/ps). The learned PET-MAD-S 1.6 annealed each briefly and kept whichever of 490 or more local disturbances, swaps of unlike atoms among them, lowered it, and r²SCAN relaxed it to about zero stress. Such a glass can still settle further, and a deposited film can be more porous, less pure or crystalline.", "atoms_in_a_cell": {"Pd": 80, "Si": 20}, "in_r²SCAN_without_spin": {"density_g_cm3": 10.2, "one_cell's_rough_bulk_modulus_GPa": 170, "states_at_the_Fermi_level_per_eV_and_atom": 0.42, "mean_Bader_charges_e": {"Pd": -0.27, "Si": 1.08}}}, "over_the_hops": {"on_Pd_sites": {"substitution_energy_eV": {"count": 4, "mean": {"r²SCAN": 0.33, "PBEsol": 0.39, "RPBE": 0.33}, "r²SCAN's_range": [0.12], "r²SCAN's_standard_error": 0.08, "methods'_agreement_beyond_0.05_eV": {"on_each_member's_sign": {"agree": 4, "disagree": 0}, "on_each_pair's_order": {"agree": 5, "disagree": 0, "too_close_to_tell": 1}}}, "activation_over_the_host's_own_atom_eV": {"count": 2, "mean": {"r²SCAN": 0.05, "PBEsol": 0.09, "RPBE": 0.05}, "r²SCAN's_range": [-0.04, 0.14], "r²SCAN's_standard_error": 0.09, "methods'_agreement_beyond_0.05_eV": {"on_each_member's_sign": {"agree": 1, "disagree": 0, "too_close_to_tell": 1}, "on_each_pair's_order": {"agree": 1, "disagree": 0}}}}}, "hops": [{"hop": 1, "cell": 1, "between_sites_of": "Pd", "no_binding": "Beside the vacancy the guest led to an arrangement that is lower for the host's own atom too, and that gain would count as binding.", "doubts": ["Some of these results are doubtful; see the notes after them."], "substitution_energy_eV": {"PBEsol": 0.5, "RPBE": 0.47}, "barrier_of_the_host's_own_atom_eV": {"r²SCAN": 0.18, "PBEsol": 0.19, "RPBE": 0.17}, "vacancy's_formation_energy_with_no_guest_eV": {"PBEsol": 1.27, "RPBE": 0.98}, "in_r²SCAN": {"with_no_vacancy": {"distance_from_the_site_Å": 0.0, "neighbours": {"Pd": {"count": 11, "shortest_Å": 2.67, "mean_Å": 2.85}, "Si": {"count": 1, "shortest_Å": 2.24, "mean_Å": 2.24}}, "charge_e": -0.39, "volume_Å³": 16.5, "moment_μB": 0.0}, "at_the_start": {"neighbours": {"Pd": {"count": 9, "shortest_Å": 2.65, "mean_Å": 2.85}, "Si": {"count": 1, "shortest_Å": 2.27, "mean_Å": 2.27}}, "charge_e": -0.35, "volume_Å³": 17.9, "moment_μB": 0.0, "atoms_near": "Si 2.08 -0.89 -0.06; Pd 0.39 -1.95 1.75; Pd 0.25 2.11 -1.61; Pd -0.85 -2.48 -0.66; Pd -0.81 -0.46 -2.58; Pd -1.49 2.22 0.77; Pd -1.00 0.28 2.64; Pd 2.14 0.26 2.21; Pd 2.05 0.06 -2.31; Pd 2.63 1.66 -0.14; Si -2.16 1.97 -1.49; Pd -2.44 -1.86 1.48"}, "at_the_top": {"neighbours": {"Pd": {"count": 8, "shortest_Å": 2.7, "mean_Å": 2.81}, "Si": {"count": 2, "shortest_Å": 2.43, "mean_Å": 2.46}}, "charge_e": -0.25, "volume_Å³": 17.1, "moment_μB": 0.0, "atoms_near": "Si 2.33 -0.69 -0.10; Si -1.22 1.81 -1.20; Pd -0.67 2.41 1.03; Pd 0.19 -0.60 -2.64; Pd 0.12 -2.64 -0.61; Pd 1.19 2.06 -1.40; Pd 1.22 -1.78 1.75; Pd -0.30 0.34 2.77; Pd -1.56 -1.88 1.56; Pd -2.56 -0.07 -1.81; Si -2.34 -2.17 -0.55"}, "moving_most_across_the_top": "Si, 2.4 Å from the guest", "at_the_end": {"neighbours": {"Pd": {"count": 9, "shortest_Å": 2.75, "mean_Å": 2.87}, "Si": {"count": 2, "shortest_Å": 2.38, "mean_Å": 2.41}}, "charge_e": -0.28, "volume_Å³": 17.3, "moment_μB": 0.0}, "jump_Å": 2.24, "neighbours_left_behind": 6, "other_atoms_that_moved_over_1_Å": ["Si 1.0"], "band": [[0.0, 0.0], [0.3, 0.15], [0.8, 0.21], [1.4, -0.1], [1.2, -0.02], [0.7, -0.1], [1.2, 0.05], [1.5, 0.05], [1.7, 0.06], [2.1, 0.08], [2.2, 0.03]], "band's_warnings": ["neb_end_point"], "moved_with_spin": false, "rise_in_the_cell's_pressure_from_start_to_top_GPa": -0.06, "estimated_change_at_a_relaxed_volume_eV": {"barrier": 0.0}}, "notes_on_the_results": {"doubts": ["The end lies under 0.05 eV below the top, on the band or in the single points, so the guest may fall straight back.", "At the start, a host atom lies over 1 Å from its place in the hop of the host's own atom."]}}, {"hop": 2, "cell": 1, "between_sites_of": "Pd", "doubts": ["Some of these results are doubtful; see the notes after them."], "substitution_energy_eV": {"r²SCAN": 0.44, "PBEsol": 0.46, "RPBE": 0.43}, "barrier_of_the_host's_own_atom_eV": {"r²SCAN": 0.32, "PBEsol": 0.11, "RPBE": 0.32}, "vacancy's_formation_energy_with_no_guest_eV": {"r²SCAN": 1.43, "PBEsol": 1.51, "RPBE": 1.29}, "in_r²SCAN": {"with_no_vacancy": {"distance_from_the_site_Å": 0.1, "neighbours": {"Pd": {"count": 10, "shortest_Å": 2.7, "mean_Å": 2.84}, "Si": {"count": 2, "shortest_Å": 2.41, "mean_Å": 2.52}}, "charge_e": -0.21, "volume_Å³": 16.0, "moment_μB": 0.0}, "at_the_start": {"neighbours": {"Pd": {"count": 9, "shortest_Å": 2.7, "mean_Å": 2.84}, "Si": {"count": 2, "shortest_Å": 2.42, "mean_Å": 2.5}}, "charge_e": -0.2, "volume_Å³": 17.3, "moment_μB": 0.0, "atoms_near": "Si -0.49 0.85 -2.21; Si 0.08 -2.58 0.00; Pd 1.82 -0.28 -1.98; Pd -0.48 -1.71 2.11; Pd 2.13 -1.66 0.71; Pd -1.60 2.29 -0.34; Pd 2.59 0.94 0.59; Pd 1.19 2.28 -1.27; Pd -0.64 -1.77 -2.17; Pd 0.73 0.57 2.75; Pd -2.65 -0.05 -1.48; Pd 0.91 2.90 1.30; Pd -2.42 -2.28 0.18"}, "at_the_top": {"neighbours": {"Pd": {"count": 10, "shortest_Å": 2.76, "mean_Å": 2.91}, "Si": {"count": 2, "shortest_Å": 2.43, "mean_Å": 2.49}}, "charge_e": -0.21, "volume_Å³": 17.0, "moment_μB": 0.0, "atoms_near": "Si -0.31 0.82 -2.27; Si 0.18 -2.55 -0.04; Pd 1.94 -0.23 -1.95; Pd -0.33 -1.75 2.13; Pd -1.42 2.36 -0.58; Pd 2.21 -1.60 0.73; Pd 2.68 0.97 0.54; Pd 0.87 0.59 2.72; Pd -0.46 -1.81 -2.27; Pd -2.48 -0.09 -1.59; Pd 1.32 2.34 -1.32; Si -2.80 1.18 0.90; Pd -2.32 -2.19 0.15; Pd 1.07 2.94 1.27"}, "moving_most_across_the_top": "Si, 3.2 Å from the guest", "at_the_end": {"neighbours": {"Pd": {"count": 6, "shortest_Å": 2.71, "mean_Å": 2.88}, "Si": {"count": 2, "shortest_Å": 2.3, "mean_Å": 2.3}}, "charge_e": -0.55, "volume_Å³": 19.4, "moment_μB": 0.0}, "jump_Å": 2.38, "neighbours_left_behind": 7, "other_atoms_that_moved_over_1_Å": [], "band": [[0.0, 0.0], [0.1, 0.17], [0.2, -0.16], [0.2, -0.14], [0.1, -0.14], [0.4, -0.11], [0.6, -0.35], [1.2, -0.05], [1.9, -0.13], [2.4, -0.28]], "band's_warnings": ["neb_end_point"], "moved_with_spin": false, "rise_in_the_cell's_pressure_from_start_to_top_GPa": -0.43, "estimated_change_at_a_relaxed_volume_eV": {"barrier": -0.03}}, "notes_on_the_results": {"doubts": ["The motion across the top is chiefly that of other atoms, so the barrier of the hopping atom's own step may differ."]}}, {"hop": 3, "cell": 2, "between_sites_of": "Pd", "no_barrier": "Beside this guest, a host atom (Si) moved into the vacancy, so the guest doesn't make this hop.", "no_binding": "The vacancy didn't stay open beside this guest.", "substitution_energy_eV": {"r²SCAN": 0.28, "PBEsol": 0.36, "RPBE": 0.28}, "barrier_of_the_host's_own_atom_eV": {"r²SCAN": 0.32, "PBEsol": 0.37, "RPBE": 0.31}, "vacancy's_formation_energy_with_no_guest_eV": {"r²SCAN": 1.72, "PBEsol": 1.92, "RPBE": 1.55}, "in_r²SCAN": {"with_no_vacancy": {"distance_from_the_site_Å": 0.0, "neighbours": {"Pd": {"count": 10, "shortest_Å": 2.67, "mean_Å": 2.84}, "Si": {"count": 3, "shortest_Å": 2.32, "mean_Å": 2.51}}, "charge_e": -0.42, "volume_Å³": 15.7, "moment_μB": 0.0}, "at_the_start": {"neighbours": {"Pd": {"count": 9, "shortest_Å": 2.67, "mean_Å": 2.88}, "Si": {"count": 3, "shortest_Å": 2.28, "mean_Å": 2.4}}, "charge_e": -0.56, "volume_Å³": 16.4, "moment_μB": 0.0, "atoms_near": "Si 1.64 -1.40 0.74; Si -1.02 -2.04 -0.89; Si -1.22 1.14 1.81; Pd 0.34 1.00 -2.46; Pd -2.31 -0.98 1.07; Pd -2.14 -0.05 -1.69; Pd 0.06 -0.84 2.64; Pd 2.19 -0.88 -1.53; Pd 0.58 2.75 1.01; Pd -1.78 2.46 -0.30; Pd 2.34 0.68 1.89; Pd 2.49 1.72 -0.81; Si 0.37 3.03 -1.35; Pd -0.27 -1.51 -3.21"}}}, {"hop": 4, "cell": 3, "between_sites_of": "Pd", "substitution_energy_eV": {"r²SCAN": 0.12, "PBEsol": 0.24, "RPBE": 0.14}, "activation_over_the_host's_own_atom_eV": {"r²SCAN": 0.14, "PBEsol": 0.11, "RPBE": 0.14}, "barrier_of_the_host's_own_atom_eV": {"r²SCAN": 0.45, "PBEsol": 0.36, "RPBE": 0.44}, "vacancy's_formation_energy_with_no_guest_eV": {"r²SCAN": 1.2, "PBEsol": 1.44, "RPBE": 1.07}, "in_r²SCAN": {"with_no_vacancy": {"distance_from_the_site_Å": 0.0, "neighbours": {"Pd": {"count": 9, "shortest_Å": 2.77, "mean_Å": 2.86}, "Si": {"count": 3, "shortest_Å": 2.32, "mean_Å": 2.35}}, "charge_e": -0.7, "volume_Å³": 16.5, "moment_μB": 0.0}, "at_the_start": {"neighbours": {"Pd": {"count": 8, "shortest_Å": 2.76, "mean_Å": 2.91}, "Si": {"count": 3, "shortest_Å": 2.33, "mean_Å": 2.35}}, "charge_e": -0.63, "volume_Å³": 18.1, "moment_μB": 0.0, "atoms_near": "Si -1.84 -0.04 1.42; Si -0.28 1.24 -1.97; Si 1.93 -0.96 1.03; Pd 0.14 -1.03 2.56; Pd -2.02 -1.02 -1.59; Pd 2.49 0.73 -1.13; Pd -2.24 1.82 -0.45; Pd 0.41 2.89 -0.42; Pd 0.65 -0.80 -2.79; Pd 2.12 1.49 1.50; Pd -0.70 2.18 2.01; Pd 2.51 -2.11 -1.03; Pd -2.08 -2.48 1.52"}, "at_the_top": {"neighbours": {"Pd": {"count": 6, "shortest_Å": 2.71, "mean_Å": 2.9}, "Si": {"count": 3, "shortest_Å": 2.34, "mean_Å": 2.37}}, "charge_e": -0.58, "volume_Å³": 18.3, "moment_μB": 0.0, "atoms_near": "Si 1.88 -0.14 1.39; Si -0.13 1.93 -1.34; Si -1.97 0.73 1.22; Pd -2.37 -0.02 -1.31; Pd -0.16 0.27 2.73; Pd 0.59 0.15 -2.75; Pd 2.61 -1.16 -0.84; Pd 2.32 1.64 -0.88; Pd -2.08 -1.62 1.83; Pd 0.78 -2.27 2.22; Si -1.06 -1.73 -2.66; Pd -2.15 -2.65 -0.75; Pd -2.19 2.74 -0.18; Pd 2.03 2.35 1.72"}, "moving_most_across_the_top": "the guest", "at_the_end": {"neighbours": {"Pd": {"count": 8, "shortest_Å": 2.68, "mean_Å": 2.86}, "Si": {"count": 3, "shortest_Å": 2.34, "mean_Å": 2.45}}, "charge_e": -0.42, "volume_Å³": 16.6, "moment_μB": 0.0}, "jump_Å": 2.64, "neighbours_left_behind": 8, "other_atoms_that_moved_over_1_Å": ["Pd 2.5", "Pd 1.0"], "band": [[0.0, 0.0], [1.0, 0.43], [1.5, 0.21], [1.9, 0.08], [2.2, 0.16], [2.6, 0.08], [2.6, -0.29]], "moved_with_spin": false, "rise_in_the_cell's_pressure_from_start_to_top_GPa": -0.52, "estimated_change_at_a_relaxed_volume_eV": {"barrier": -0.02}}, "notes_on_the_results": {"doubts": ["At the end, a host atom lies over 1 Å from its place in the hop of the host's own atom."]}}], "run_times": ["r²SCAN relaxations and elastic bands in our DFT code, for a hop into a vacancy, 8 runs (99 atoms): 26 to 58 s each on one H200.", "searches for lower electronic states, and single points in r²SCAN, PBEsol and RPBE, in our DFT code, 8 runs (99 to 100 atoms): 877 to 2,570 s each on 16 vCPUs (AMD EPYC, Intel Xeon).", "a search for paths on the learned potential PET-MAD-S 1.6, 4 runs (99 atoms): 642 to 951 s each on 4 vCPUs (AMD EPYC).", "searches for lower electronic states, and single points in r²SCAN, PBEsol and RPBE, in our DFT code, 6 runs (99 to 100 atoms): 31 to 80 s each on one H200.", "r²SCAN relaxations in our DFT code, of a guest on the host's site, 4 runs (100 atoms): 121 to 269 s each on 8 vCPUs (AMD EPYC, Intel Xeon).", "r²SCAN relaxation of an element's crystal in our DFT code, 2 runs (1 atoms): 9 s each on 8 vCPUs (AMD EPYC).", "PBEsol relaxation of an element's crystal in our DFT code, 2 runs (1 atoms): 7 to 9 s each on 8 vCPUs (AMD EPYC).", "RPBE relaxation of an element's crystal in our DFT code, 2 runs (1 atoms): 8 to 9 s each on 8 vCPUs (AMD EPYC).", "searches for lower electronic states, and single points in r²SCAN, PBEsol and RPBE, in our DFT code (100 atoms): 33 s on one H100."]}